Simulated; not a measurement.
{"formula": "DyCu(TeO3)2Cl", "space_group": "P2_1/c", "property": "effective masses", "method": {"name": "r²SCAN without spin–orbit coupling or phonons, as the bare bands' conductivity masses, averaged over each edge's carriers at 300 K", "program": "Our DFT code and BoltzTraP2 26.3.1"}, "notes": ["A carrier's mass is the harmonic mean over directions.", "The distance to the next band is the least at one k-point, among the states within 0.1 eV of the edge.", "Spin–orbit coupling on its heavy atoms can change the masses markedly.", "Real 4f levels, which are left out, can lie within the gap, and then take the place of a band edge.", "The moments are held in their order, which a real crystal may have lost at 300 K. Another order, even of nearly the same energy, can halve or double a heavy mass.", "Values are capped at 50 mₑ. A heavier mass is only rough, and the interpolation's noise can make it far too light.", "The remaining notes are on the crystal's structure and ground state.", "Dy is calculated as trivalent, with its 4f electrons held in the core, so their moment and levels are left out. Its PAW file is pslibrary's, regenerated with an added f projector that was set by agreement with VASP.", "The ground state leaves out spin–orbit coupling, which may narrow its gap.", "r²SCAN can choose the wrong magnetic order, or give one to a crystal that really has none."], "caution": "Some of these results are doubtful; see the notes after them.", "structure": {"cell": {"a": 5.386, "b": 14.906, "c": 9.142, "beta": 98.95}, "sites": [["Dy", "4e", 0.2455, 0.0873, 0.4744], ["Cu", "4e", 0.231, 0.225, 0.177], ["Te", "4e", 0.2491, 0.6515, 0.7783], ["Te", "4e", 0.2724, 0.5896, 0.2948], ["Cl", "4e", 0.2245, 0.1049, 0.9502], ["O", "4e", 0.002, 0.1751, 0.6041], ["O", "4e", 0.0253, 0.6775, 0.2223], ["O", "4e", 0.1296, 0.5178, 0.1362], ["O", "4e", 0.3753, 0.5444, 0.8718], ["O", "4e", 0.4688, 0.1405, 0.2952], ["O", "4e", 0.4877, 0.2125, 0.597]], "relaxed_in": "r²SCAN", "starting_structure": "a measured one from the Crystallography Open Database"}, "values": {"electron_mass_mₑ": "over 50", "electron_masses_by_direction_mₑ": {"at 2° from a": 33, "along b": "over 50", "at 2° from the normal to the ab plane": "over 50"}, "electron_density_of_states_mass_mₑ": 18, "effective_density_of_conduction_states_at_300_K_per_cm3": 1.9e+21, "distance_to_the_next_conduction_band_of_its_spin_eV": 0.0, "hole_mass_mₑ": 35, "hole_masses_by_direction_mₑ": {"at 24° from a": 28, "along b": 39, "along [101]": 42}, "hole_density_of_states_mass_mₑ": 19, "effective_density_of_valence_states_at_300_K_per_cm3": 2e+21, "distance_to_the_next_valence_band_of_its_spin_eV": 0.0}, "ground_state": {"method": "r²SCAN", "program": "our DFT code", "energy_above_hull_meV_per_atom": 0, "magnetic_order_without_4f_moments": "antiferromagnetic"}, "notes_on_the_results": {"notes": ["Electrons: 33.3 mₑ at 2° from a, 83 along b and 210 at 2° from the normal to the ab plane, with a harmonic mean of 64. Their density-of-states mass, with all bands and valleys, is 17.6 mₑ. At the edge's own wavevector, the next band of its spin lies 0.01 eV higher. Among the states within 0.1 eV of the edge, that vertical distance falls to zero.", "HSE06 puts a band edge in another valley, so the masses may differ from these.", "The gap of these bands, 1.92 eV, is well under HSE06's, 3.85, but HSE06 can overstate the gaps of such compounds, so either may be the nearer.", "The magnetic cell is twice as large as the crystal's primitive cell. That folds the bands, so the next band can be the same one, brought from another wavevector.", "A check of the slopes at some points suggests that the interpolation makes the electrons about 9% too heavy.", "A check of the slopes at some points suggests that the interpolation makes the holes about 9% too heavy.", "The remaining notes are on the crystal's structure and ground state.", "Without a U, the gap in r²SCAN of a compound with moments on an open d shell can be several times too narrow."], "on_the_method": {"known_error": "We have no test on magnets or on bands as narrow as its electrons' and holes', whose masses depend strongly on the functional, and whose real carriers often hop as small polarons."}}, "run_times": {"this_property": ["Our DFT code, r²SCAN single point with band energies, 10 runs (88 atoms, 32 k-points, spin-polarised): from 1.8 min (bands at 1 k-point) to 8.5 min (bands at 108 k-points) on 16 vCPUs (AMD EPYC), summing to 63 min.", "BoltzTraP2, band interpolation and Boltzmann transport (88 atoms, 42 bands, 93 irreducible k-points): 4 s on 4 vCPUs (AMD EPYC).", "Together these used 17 vCPU-hours."]}}